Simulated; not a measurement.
{"formula": "Cs2LiEuBr6", "space_group": "Fm-3m", "property": "Bader charges", "method": {"name": "r²SCAN+rVV10, with Bader's analysis of the density", "program": "our DFT code", "known_error": "In our tests on over 100 crystals, our DFT code's and VASP's mean charges of an element differed by 0.01 e in the median, and by about 0.3 e at most, in perchlorates, where our DFT code's match a calculation with all the electrons."}, "notes": ["A Bader charge is not an oxidation state: in a salt it's usually smaller, and in an alloy it also counts how the atoms share the space.", "Our own script averages the atoms' charges, and gives any maximum of the density on a bond between two like atoms of a non-metal or metalloid to those atoms.", "The remaining notes are on the crystal's structure and ground state.", "r²SCAN puts Eu's filled 4f levels too high, which narrows the gap of a compound of divalent Eu or closes it, and its volume can be 5% too small. It also binds trivalent Eu too weakly, by about 0.6 eV for each Eu atom beyond its usual error, in our test against measurement.", "Beside the open 4f shell of trivalent Ce, Eu or Yb, the gap in r²SCAN+rVV10 usually opens at the 4f levels, and was 4 to 8 times too narrow in our tests on five oxides.", "r²SCAN+rVV10 can choose the wrong magnetic order, or give one to a crystal that really has none."], "caution": "The crystal's structure or ground state is in some doubt; see the notes after the results.", "structure": {"cell": {"a": 11.042}, "sites": [["Cs", "8c", 0.25, 0.25, 0.25], ["Li", "4a", 0, 0, 0], ["Eu", "4b", 0.5, 0.5, 0.5], ["Br", "24e", 0.2439, 0, 0]], "relaxed_in": "r²SCAN+rVV10", "starting_structure": "a guess, made by putting other elements into another crystal's structure, and relaxing or resizing it with learned potentials"}, "values": {"mean_charges_e": {"Cs": 0.86, "Li": 0.91, "Eu": 1.85, "Br": -0.75}, "mean_basin_volumes_Å3": {"Cs": 39.3, "Li": 3.8, "Eu": 17.6, "Br": 39.4}}, "ground_state": {"method": "r²SCAN+rVV10", "program": "our DFT code", "energy_above_hull_meV_per_atom": 0, "magnetic_order": "antiferromagnetic"}, "notes_on_the_results": {"notes": ["The remaining notes are on the crystal's structure and ground state.", "Its Eu has a moment of about 6 μB, which marks it as trivalent, or nearly so. The real trivalent ion has no moment in its ground state, since its orbital moment, which is left out here, cancels its spin. r²SCAN+rVV10 also puts its one empty majority-spin 4f level at or just above the Fermi level, which closes any real gap or makes it far too narrow.", "In its magnetic order, a distortion strains the crystal by up to 1.3% and shifts atoms by up to 0.01 Å, which is averaged out in the structure that is given."]}, "run_times": {"this_property": ["Our DFT code, r²SCAN+rVV10 single point with Bader charges (40 atoms, 36 k-points, spin-polarised): 3.0 min on 16 vCPUs (Intel Xeon)."]}}